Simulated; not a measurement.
{"formula": "CuIBr5", "space_group": "P-1", "property": "orbital make-up of the electronic states", "method": {"name": "r²SCAN+rVV10, with Löwdin's projections of the states", "program": "our DFT code", "known_error": "In our tests on 61 crystals, our DFT code and VASP agreed within 0.05 eV on a centre and 1 point on a share nine times in ten, but another choice of orbitals often changes a share by 10 to 60% of itself, and typically moves a centre by 0.1 eV, or by 0.3 for an early metal's d and 0.7 for a metal's p."}, "notes": ["Our DFT code projects the states on free atoms' orbitals, made orthogonal by Löwdin's method, and our own script averages over energy, so counts and shares are approximate.", "A shell's centre is the mean energy of the middle 80% of its filled states, over all its element's atoms, and its marks are the means around their 10% and 90% points. Its count includes its share of the bonds, so a formally empty shell has one too.", "Energies are from the valence-band top, and states are counted down to −12 eV, or −17 for I 5p and Br 4p. A shell may have gaps between its marks, so its centre is a mean and needn't be a level. Weight in a distant band can pull a mark far out, and the centre too.", "The shares of the highest filled and the lowest empty state are means over any states that are degenerate with them. Those within 0.3 eV can differ, since a flatter band nearby can outweigh that state.", "The rest of the states lies in shells that aren't named, such as most elements' outer s, or in no orbital, as between the atoms. Most metals' empty p shells aren't projected on, so their neighbours' counts and shares take in part of that weight.", "These states are calculated without spin–orbit coupling, which would split Br 4p and I 5p.", "The remaining notes are on the crystal's structure and ground state.", "Without a U, the gap in r²SCAN+rVV10 of a compound with moments on an open d shell can be several times too narrow.", "r²SCAN+rVV10 can choose the wrong magnetic order, or give one to a crystal that really has none."], "structure": {"cell": {"a": 7.907, "b": 8.546, "c": 8.492, "alpha": 115.28, "beta": 88.3, "gamma": 110.5}, "sites": [["Cu", "1a", 0, 0, 0], ["Cu", "1g", 0, 0.5, 0.5], ["I", "2i", 0.2569, 0.1383, 0.4865], ["Br", "2i", 0.0162, 0.6956, 0.8147], ["Br", "2i", 0.2258, 0.7932, 0.391], ["Br", "2i", 0.234, 0.2069, 0.8164], ["Br", "2i", 0.291, 0.5049, 0.578], ["Br", "2i", 0.3006, 0.0845, 0.1422]], "relaxed_in": "r²SCAN+rVV10", "starting_structure": "a calculated one from the Alexandria database"}, "values": {"filled_shells": {"Cu 3d": {"electrons_per_atom": 9.5, "centre_eV": -2.42, "lower_mark_eV": -3.9, "upper_mark_eV": -1.1}, "I 5p": {"electrons_per_atom": 4.2, "centre_eV": -4.1, "lower_mark_eV": null, "upper_mark_eV": -1.1}, "Br 4p": {"electrons_per_atom": 5.3, "centre_eV": -2.18, "lower_mark_eV": -4.8, "upper_mark_eV": -0.7}}, "shares_within_0.3_eV_of_the_valence_band_top_percent": {"Br 4p": 75, "Cu 3d": 18, "I 5p": 5, "the rest": 2}, "shares_within_0.3_eV_of_the_conduction_band_bottom_percent": {"Br 4p": 55, "Cu 3d": 39, "I 5p": 3, "the rest": 3}, "shares_of_the_highest_filled_state_percent": {"Br 4p": 77, "Cu 3d": 18, "I 5p": 3, "the rest": 2}, "shares_of_the_lowest_empty_state_percent": {"Br 4p": 51, "Cu 3d": 44, "I 5p": 2, "the rest": 3}}, "ground_state": {"method": "r²SCAN+rVV10", "program": "our DFT code", "energy_above_hull_meV_per_atom": 70, "magnetic_order": "ferrimagnetic"}, "notes_on_the_results": {"notes": ["Part of I 5p lies far down, among the s bands, which pull its lower mark down to −7.7 eV, so that isn't given as a value.", "The remaining notes are on the crystal's structure and ground state.", "Its opposed Cu moments are equal, as in an antiferromagnet, and it counts as ferrimagnetic only because no symmetry relates their sites."]}, "run_times": {"this_property": ["Our DFT code, r²SCAN+rVV10 single point with density of states (14 atoms, 4×4×4 k-mesh, 8×8×8 k-mesh for the density of states, spin-polarised): 4.3 min on 16 vCPUs (Intel Xeon)."]}}